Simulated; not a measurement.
{"material": "amorphous SiO₂/largely crystalline HfO₂ with an oxide layer of 75% Mg and 25% V", "family": "dipole layers between amorphous silica and largely crystalline hafnia", "design": {"dopant": "V", "codopant": "Mg", "share": 75}, "added_cations_1e14_per_cm2": {"Mg": 5.44, "V": 1.81}, "method": "Learned potentials made this structure. NEP89 quenched the two films, and PET-MAD relaxed them, and then, with every mass set to 25 u, melted the middle of the stack at 5000 K, held it at 3200 K for 4.5 ps, cooled it to 1400 K in 9 ps and then to 100 K, and relaxed it. r²SCAN at 500 eV (PAW, Γ point, dipole correction) then relaxed it for up to 12 steps, towards 0.12 eV/Å. Atoms tagged 0 stayed where the potentials put them, and those tagged 2 moved as one body. The undoped stacks' and crystalline oxides' values were calculated beforehand in the DFT code, with the same PAW files. A threshold shift is the vacuum step of a blank, which is the same stack with a layer of HfO₂, less this stack's.", "check_against_measurements": "This method missed its check: for six elements, differences between mean shifts were 0.32 V off, where 0.25 was allowed and predicting no change gives 0.44. That supports a large change's direction, and not its size. The other quantities are unchecked. No measured shift was compared for V.", "limits": "There is no silicon channel, gate metal or fixed charge, and the layer was put at the interface by hand. The potentials have no explicit long-range electrostatics. PET-MAD's energies favour large dipoles more than r²SCAN's do, so it probably exaggerates differences between layers. The slab's free faces can set its gap. The melt's height is fixed by an assumed volume for each oxide, which the added thickness mostly repeats.", "note": "This is one small glass. Its step scatters from glass to glass by 0.6 to 1.2 V, depending on the layer, so only the mean of many is a prediction. A state's shares are as the DFT code divides it among the atoms, and another division would give other shares.", "zero_of_the_shifts": "The blank only adds HfO₂ to HfO₂, which should shift nothing, yet its vacuum step lies 0.26 ± 0.05 V from that of the stack with no layer, for an unknown cause. So the zero of these shifts is unsure by about that much, and those from the blank were mostly more negative than the measured ones.", "threshold_shift_of_all_cells_V": {"mean": -0.298, "standard_error": 0.081, "cells": 127, "mean_from_the_stack_with_no_layer": -0.029}, "r2SCAN": {"vacuum_step_hafnia_less_silica_eV": -0.438, "slab_gap_eV": 2.217, "highest_filled_state_shares": {"O": 0.95, "Si": 0.0, "Hf": 0.05, "Mg": 0.0, "V": 0.0}, "lowest_empty_state_shares": {"O": 0.25, "Si": 0.0, "Hf": 0.04, "Mg": 0.01, "V": 0.7}, "threshold_shift_V": -1.185, "largest_force_left_eV_per_angstrom": 0.054, "dopants": {"Mg": {"effective_coordination_number": 4.33, "oxygen_bond_angstrom": 2.018, "share_of_its_oxygens_on_Si": 0.48, "share_of_its_oxygens_on_Hf": 0.52}, "V": {"effective_coordination_number": 4.16, "oxygen_bond_angstrom": 1.74, "share_of_its_oxygens_on_Si": 0.22, "share_of_its_oxygens_on_Hf": 0.67}}, "Si_O_Si_bridges": 42, "oxygens_on_one_Si": 13, "O_O_bonds": 0}, "structure_from_the_learned_potentials": {"cell_angstrom": [10.5, 10.5, 28.0], "elements": "O Si O Si O O O Si Si Si Si O O O O O O O Si O O O O O O O O Si Si O O O Si Si Si Si O O O O O Si O Si Si O O Si O O O Si Si Si O O Si O O O O O O O O O O Si Si O O Si O O O O Hf O Hf O Hf O O O O O O O Hf O O O O Hf O Hf Hf Hf Hf Hf O O O O O O O O Hf Hf O O O O O O O O Hf Hf O O Hf O Hf O O Hf O Hf O Hf O O Hf O Hf O Hf Hf O Hf O O Mg Mg O O O Mg O O O Mg O O V O V Mg Mg O O", "tags": "1110001101110111100011001101110100101100111100011110000000010000010000011221121111111212211212212211222212111121112221121222222221121121221211221111111111111111111", "positions_angstrom": [[4.321, 8.035, 13.464], [3.674, 1.371, 15.849], [8.687, 1.388, 9.823], [8.991, 2.382, 6.164], [5.299, 9.043, 7.063], [9.316, 6.219, 5.078], [8.92, 8.557, 16.599], [9.869, 1.6, 10.925], [4.609, 7.704, 7.646], [0.749, 5.627, 10.199], [5.003, 1.592, 10.939], [9.807, 3.084, 11.55], [9.418, 9.768, 7.425], [5.233, 10.469, 11.354], [6.945, 5.674, 9.565], [1.438, 7.141, 10.251], [4.342, 5.126, 9.385], [3.86, 3.095, 7.951], [1.38, 1.75, 6.523], [6.755, 5.609, 5.07], [3.976, 2.732, 14.962], [4.861, 7.643, 9.285], [10.026, 8.776, 5.077], [5.055, 3.831, 5.811], [6.588, 7.074, 13.647], [9.596, 0.621, 12.165], [8.08, 2.36, 7.518], [5.437, 6.143, 9.965], [0.238, 3.941, 12.593], [9.792, 4.231, 13.927], [10.437, 7.407, 7.275], [3.413, 1.67, 10.408], [5.292, 5.45, 5.744], [2.692, 6.386, 6.095], [2.223, 0.929, 9.536], [8.342, 5.941, 8.703], [5.204, 6.428, 11.518], [9.769, 5.618, 9.445], [0.071, 2.704, 6.436], [8.96, 0.892, 5.459], [1.831, 4.578, 9.512], [9.55, 9.644, 12.779], [0.48, 5.327, 11.752], [0.951, 8.66, 10.627], [9.948, 10.167, 5.927], [8.339, 5.241, 7.263], [8.464, 3.611, 5.245], [7.406, 1.606, 8.869], [0.369, 8.855, 12.134], [2.184, 9.699, 10.161], [6.168, 2.15, 9.862], [4.161, 2.634, 6.429], [5.199, 0.071, 7.578], [8.218, 5.172, 5.644], [0.951, 0.298, 5.924], [2.693, 2.35, 5.757], [10.4, 7.28, 5.644], [2.547, 5.174, 7.188], [3.906, 0.121, 8.556], [10.203, 8.915, 9.649], [8.208, 7.57, 8.544], [5.4, 6.366, 7.111], [3.919, 6.022, 5.06], [6.625, 0.3, 8.285], [1.715, 1.569, 8.086], [0.835, 1.298, 10.341], [4.995, 1.237, 6.452], [9.597, 8.398, 8.275], [3.162, 4.442, 8.516], [3.12, 7.67, 6.989], [1.366, 6.71, 5.243], [5.147, 6.576, 13.174], [2.506, 1.323, 17.008], [1.861, 9.731, 22.935], [1.862, 6.233, 22.94], [6.851, 0.768, 13.44], [3.998, 4.428, 18.806], [1.859, 2.73, 22.936], [3.357, 8.567, 15.225], [0.414, 6.136, 19.219], [4.052, 1.2, 18.842], [5.338, 4.359, 17.134], [1.433, 8.986, 15.065], [5.525, 5.978, 19.281], [8.499, 6.256, 18.712], [4.266, 4.483, 20.926], [2.694, 4.457, 17.262], [9.516, 4.488, 20.925], [3.012, 7.981, 22.511], [5.28, 9.771, 19.173], [10.429, 4.97, 16.823], [9.519, 7.98, 20.926], [9.834, 6.812, 14.794], [3.008, 0.981, 22.508], [6.787, 0.983, 21.122], [1.647, 6.174, 17.34], [0.426, 9.731, 21.406], [5.677, 6.232, 21.41], [9.505, 8.101, 18.731], [6.808, 5.73, 17.787], [9.512, 0.987, 20.923], [1.541, 4.483, 21.121], [9.552, 9.735, 22.874], [9.55, 2.735, 22.876], [6.459, 7.398, 16.865], [9.554, 6.232, 22.882], [9.555, 9.874, 14.417], [7.937, 3.827, 18.092], [1.0, 0.929, 18.477], [6.694, 2.476, 17.253], [6.791, 4.484, 21.12], [4.956, 1.265, 16.949], [2.886, 2.686, 19.244], [2.858, 6.657, 15.786], [4.262, 0.982, 20.926], [7.113, 6.232, 22.939], [4.303, 9.734, 22.884], [7.885, 5.441, 15.79], [6.322, 9.459, 13.172], [8.258, 0.983, 22.508], [0.117, 9.793, 19.303], [4.303, 6.23, 22.879], [8.262, 7.982, 22.51], [1.546, 7.982, 21.12], [3.008, 4.48, 22.51], [7.11, 2.734, 22.937], [6.793, 7.981, 21.122], [5.673, 2.734, 21.41], [7.112, 9.731, 22.936], [6.516, 9.383, 17.409], [2.624, 10.164, 19.04], [5.674, 9.731, 21.411], [7.524, 0.665, 17.181], [0.148, 2.683, 19.12], [0.423, 2.733, 21.407], [0.682, 8.042, 17.297], [8.26, 4.483, 22.509], [1.537, 0.982, 21.119], [9.683, 4.498, 18.802], [0.425, 6.234, 21.41], [5.487, 2.701, 19.193], [3.647, 8.459, 18.945], [4.268, 7.988, 20.929], [4.3, 2.732, 22.878], [7.875, 0.625, 15.151], [3.469, 3.501, 13.087], [4.462, 5.233, 13.782], [4.974, 2.599, 12.207], [1.62, 3.333, 13.02], [7.651, 7.508, 15.238], [7.12, 2.585, 15.382], [3.74, 0.076, 14.896], [7.772, 8.949, 18.826], [4.158, 9.399, 10.127], [3.042, 6.539, 18.763], [8.118, 8.961, 12.462], [9.492, 5.302, 15.293], [6.691, 9.375, 15.18], [10.46, 9.238, 15.977], [3.922, 4.765, 15.694], [5.942, 2.394, 13.886], [0.062, 0.221, 16.797], [4.226, 8.796, 17.052]]}, "structure_after_r2SCAN": {"cell_angstrom": [10.5, 10.5, 28.0], "elements": "O Si O Si O O O Si Si Si Si O O O O O O O Si O O O O O O O O Si Si O O O Si Si Si Si O O O O O Si O Si Si O O Si O O O Si Si Si O O Si O O O O O O O O O O Si Si O O Si O O O O Hf O Hf O Hf O O O O O O O Hf O O O O Hf O Hf Hf Hf Hf Hf O O O O O O O O Hf Hf O O O O O O O O Hf Hf O O Hf O Hf O O Hf O Hf O Hf O O Hf O Hf O Hf Hf O Hf O O Mg Mg O O O Mg O O O Mg O O V O V Mg Mg O O", "tags": "1110001101110111100011001101110100101100111100011110000000010000010000011221121111111212211212212211222212111121112221121222222221121121221211221111111111111111111", "positions_angstrom": [[4.625, 8.04, 13.329], [4.102, 1.299, 15.623], [8.794, 1.308, 9.746], [8.991, 2.382, 6.164], [5.299, 9.043, 7.063], [9.316, 6.219, 5.078], [9.345, 8.468, 16.38], [10.013, 1.535, 10.816], [4.609, 7.704, 7.646], [0.769, 5.6, 10.144], [5.121, 1.594, 10.879], [9.998, 3.048, 11.372], [9.418, 9.768, 7.425], [5.379, 10.486, 11.279], [6.952, 5.618, 9.507], [1.498, 7.085, 10.128], [4.328, 5.141, 9.383], [3.86, 3.095, 7.951], [1.38, 1.75, 6.523], [6.755, 5.609, 5.07], [4.318, 2.704, 14.793], [4.895, 7.636, 9.266], [10.026, 8.776, 5.077], [5.055, 3.831, 5.811], [6.863, 7.0, 13.545], [9.735, 0.608, 12.089], [8.08, 2.36, 7.518], [5.47, 6.128, 9.907], [0.428, 3.868, 12.446], [10.031, 4.056, 13.818], [10.437, 7.407, 7.275], [3.524, 1.647, 10.379], [5.292, 5.45, 5.744], [2.692, 6.386, 6.095], [2.373, 0.868, 9.464], [8.342, 5.941, 8.703], [5.351, 6.444, 11.445], [9.772, 5.614, 9.43], [0.071, 2.704, 6.436], [8.96, 0.892, 5.459], [1.821, 4.517, 9.476], [9.735, 9.615, 12.664], [0.555, 5.321, 11.705], [1.06, 8.607, 10.531], [9.948, 10.167, 5.927], [8.339, 5.241, 7.263], [8.464, 3.611, 5.245], [7.474, 1.576, 8.853], [0.537, 8.811, 12.046], [2.306, 9.607, 10.081], [6.271, 2.183, 9.81], [4.161, 2.634, 6.429], [5.199, 0.071, 7.578], [8.218, 5.172, 5.644], [0.951, 0.298, 5.924], [2.693, 2.35, 5.757], [10.4, 7.28, 5.644], [2.547, 5.174, 7.188], [3.906, 0.121, 8.556], [10.27, 8.896, 9.618], [8.208, 7.57, 8.544], [5.4, 6.366, 7.111], [3.919, 6.022, 5.06], [6.625, 0.3, 8.285], [1.715, 1.569, 8.086], [0.977, 1.154, 10.302], [4.995, 1.237, 6.452], [9.597, 8.398, 8.275], [3.162, 4.442, 8.516], [3.12, 7.67, 6.989], [1.366, 6.71, 5.243], [5.416, 6.557, 13.083], [2.933, 1.197, 16.761], [2.322, 9.697, 22.686], [2.323, 6.199, 22.69], [7.088, 0.808, 13.263], [4.407, 4.396, 18.577], [2.321, 2.696, 22.686], [3.656, 8.562, 15.06], [0.856, 6.092, 18.972], [4.499, 1.139, 18.606], [5.74, 4.352, 16.923], [1.762, 9.027, 14.798], [5.938, 5.957, 19.052], [8.917, 6.242, 18.511], [4.728, 4.449, 20.676], [3.07, 4.421, 17.059], [9.977, 4.455, 20.675], [3.473, 7.948, 22.262], [5.72, 9.735, 18.934], [10.817, 4.971, 16.575], [9.981, 7.947, 20.677], [10.186, 6.721, 14.474], [3.47, 0.947, 22.259], [7.248, 0.95, 20.873], [2.037, 6.145, 17.129], [0.887, 9.697, 21.156], [6.138, 6.199, 21.161], [9.936, 8.087, 18.503], [7.231, 5.733, 17.576], [9.974, 0.954, 20.674], [2.002, 4.449, 20.872], [10.014, 9.701, 22.624], [10.012, 2.702, 22.626], [6.876, 7.427, 16.708], [10.015, 6.199, 22.632], [9.824, 9.867, 14.283], [8.367, 3.818, 17.853], [1.451, 0.905, 18.274], [7.111, 2.481, 17.036], [7.252, 4.45, 20.87], [5.39, 1.221, 16.705], [3.309, 2.614, 18.977], [3.236, 6.642, 15.572], [4.724, 0.948, 20.676], [7.574, 6.198, 22.689], [4.764, 9.7, 22.634], [8.236, 5.462, 15.599], [6.526, 9.504, 13.093], [8.719, 0.949, 22.258], [0.58, 9.754, 19.065], [4.764, 6.196, 22.63], [8.724, 7.948, 22.26], [2.007, 7.948, 20.87], [3.47, 4.446, 22.26], [7.571, 2.701, 22.687], [7.254, 7.947, 20.872], [6.134, 2.7, 21.16], [7.573, 9.698, 22.687], [6.967, 9.406, 17.221], [3.07, 10.12, 18.85], [6.135, 9.698, 21.161], [7.964, 0.687, 16.938], [0.589, 2.672, 18.874], [0.885, 2.699, 21.157], [1.117, 8.034, 17.051], [8.722, 4.449, 22.26], [1.999, 0.948, 20.87], [10.104, 4.466, 18.569], [0.887, 6.2, 21.16], [5.922, 2.66, 18.945], [4.069, 8.413, 18.725], [4.729, 7.954, 20.679], [4.761, 2.698, 22.628], [8.217, 0.68, 14.912], [3.675, 3.495, 12.996], [4.737, 5.196, 13.647], [5.154, 2.628, 12.105], [1.844, 3.291, 12.796], [8.023, 7.509, 15.033], [7.481, 2.634, 15.158], [4.223, 0.037, 14.62], [8.249, 9.005, 18.619], [4.255, 9.363, 10.191], [3.46, 6.501, 18.526], [8.302, 8.937, 12.358], [9.828, 5.26, 15.081], [7.068, 9.391, 15.015], [10.835, 9.25, 15.773], [4.304, 4.735, 15.534], [6.242, 2.473, 13.71], [0.456, 0.211, 16.608], [4.575, 8.788, 16.833]]}, "run_times": ["melt and quench of 2 cells with the learned potential PET-MAD, 64 runs (163 atoms): 3,228 to 6,364 s each on 4 vCPUs (AMD EPYC, Intel Xeon).", "r²SCAN relaxation, 128 runs (163 atoms): 107 to 753 s each on 16 vCPUs (AMD EPYC, Intel Xeon).", "HSE06 single point, 4 runs (163 atoms): 547 to 902 s each on 16 vCPUs (AMD EPYC, Intel Xeon)."]}